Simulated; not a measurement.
{"formula": "InGa", "space_group": "P2_1/m", "property": "plasma frequency and Fermi velocity", "method": {"name": "r²SCAN", "program": "The DFT code and BoltzTraP2 26.3.1", "known_error": "In our tests on 28 metals, its plasma frequencies missed the measured ones by 13% in the median and were mostly too high, most of all in the magnets Fe and FeSn, at 1.7 and 2.6 times the measured."}, "notes": ["BoltzTraP2 interpolated the bands from 1672 irreducible k-points. The sums over the Fermi surface are at 300 K, without spin–orbit coupling. The plasma frequency is Drude's, unscreened. All electrons are taken to have one mean free path λ, which isn't calculated. Correlations that make electrons heavier are left out."], "structure": {"cell": {"a": 4.499, "b": 3.624, "c": 5.841, "beta": 109.33}, "sites": [["In", "2e", 0.211, 0.25, 0.3082], ["Ga", "2e", 0.3295, 0.25, 0.8323]], "relaxed_in": "r²SCAN", "starting_structure": "a calculated one from the Alexandria database"}, "values": {"plasma_frequency_eV": 9.06, "rms_fermi_velocity_1e5_m_per_s": 14.2, "resistivity_times_mean_free_path_1e-16_ohm_m2": 8.87, "lowest_plasma_frequency_eV": 8.25, "highest_plasma_frequency_eV": 10.32, "resistivity_times_mean_free_path_along_best_axis_1e-16_ohm_m2": 6.86, "resistivity_times_mean_free_path_along_worst_axis_1e-16_ohm_m2": 10.7}, "ground_state": {"method": "r²SCAN", "program": "dft", "energy_above_hull_meV_per_atom": 58, "magnetic_order": "none"}, "notes_on_the_results": {"notes": ["The plasma frequency is 10.32 eV along b, 8.48 at 17° from c and 8.25 at 17° from the normal to the bc plane, with a root mean square of 9.06. On their own k-mesh, these sums have 0.35 states per eV and atom at the Fermi level.", "The resistivity times λ is 6.86 × 10⁻¹⁶ Ω m² along b, 10.1 at 8° from c and 10.7 at 8° from the normal to the bc plane, with a harmonic mean of 8.87."]}, "run_times": {"this_property": ["r²SCAN single point with band energies, 3 runs (4 atoms, 490 k-points): from 12 s (bands at 248 k-points) to 16 s (bands at 320 k-points) on 4 vCPUs (AMD EPYC), summing to 40 s.", "r²SCAN single point with band energies, 2 runs (4 atoms, 490 k-points): 8 s (bands at 618 k-points) and 10 s (bands at 1,672 k-points) on 16 vCPUs (AMD EPYC).", "BoltzTraP2, band interpolation and Boltzmann transport, 3 runs (4 atoms, 7 bands): from 15 s (618 irreducible k-points) to 20 s (1,672 irreducible k-points) on 4 vCPUs (Intel Xeon), summing to 51 s.", "Together these used 11 vCPU-minutes."]}}